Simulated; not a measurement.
{"formula": "PtCu3Zn", "space_group": "C2/m", "property": "Bader charges", "method": {"name": "r²SCAN, with Bader's analysis of the density", "program": "our DFT code", "known_error": "In our tests on over 100 crystals, our DFT code's and VASP's mean charges of an element differed by 0.01 e in the median, and by about 0.3 e at most, in perchlorates, where our DFT code's match a calculation with all the electrons."}, "notes": ["A Bader charge is not an oxidation state: in a salt it's usually smaller, and in an alloy it also counts how the atoms share the space.", "Our own script averages the atoms' charges, and gives any maximum of the density on a bond between two like atoms of a non-metal or metalloid to those atoms.", "Electrons between the atoms, as in an electride, count as an atom's unless the density has a maximum there.", "The values leave out spin–orbit coupling."], "values": {"mean_charges_e": {"Pt": -0.84, "Cu": 0.14, "Zn": 0.43}, "mean_basin_volumes_Å3": {"Pt": 18.4, "Cu": 11.3, "Zn": 11.1}}, "structure": {"cell": {"a": 8.198, "b": 3.723, "c": 8.318, "beta": 90.33}, "sites": [["Pt", "4i", 0.2462, 0, 0.2506], ["Cu", "4i", 0.0539, 0, 0.6415], ["Cu", "4i", 0.1465, 0, 0.9484], ["Cu", "4i", 0.353, 0, 0.5463], ["Zn", "4i", 0.451, 0, 0.8467]], "relaxed_in": "r²SCAN", "starting_structure": "a calculated one from the Alexandria database"}, "ground_state": {"method": "r²SCAN", "program": "our DFT code", "energy_above_hull_meV_per_atom": 61, "magnetic_order": "none"}, "run_times": {"this_property": ["Our DFT code, r²SCAN single point with Bader charges (10 atoms, 648 k-points): 14 s on 16 vCPUs (AMD EPYC)."]}}